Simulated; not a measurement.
{"formula": "TmCo2Si2", "space_group": "I4/mmm", "property": "electric field gradients and quadrupole couplings", "method": {"name": "r²SCAN", "program": "our DFT code", "known_error": "In our tests on 74 crystals, 83 quadrupole couplings of various elements lay typically 10% from the measured ones, and within 25% four times in five, though small ones can be far off."}, "notes": ["The gradients are for atoms at rest. Vzz is the tensor's principal value of largest size. A coupling is the size of eQVzz/h, for the isotope's tabulated quadrupole moment Q (Stone, IAEA, INDC(NDS)-0833, 2021).", "In our tests on five metals of lanthanides with 4f in the core, each relaxed in both codes, our DFT code's and VASP's gradients at atoms other than the lanthanide and Pt differed by up to a quarter, and small ones and their asymmetries by more.", "Any hyperfine field from the 4f moments of Tm is left out.", "The remaining notes are on the crystal's structure and ground state.", "Tm is calculated as trivalent, with its 4f electrons held in the core, so their moment and levels are left out. Its PAW file is pslibrary's, regenerated with an added f projector that was set by agreement with VASP."], "caution": "Some of these results are doubtful; see the notes after them.", "structure": {"cell": {"a": 3.82, "c": 9.63}, "sites": [["Tm", "2a", 0, 0, 0], ["Co", "4d", 0, 0.5, 0.25], ["Si", "4e", 0, 0, 0.3723]], "relaxed_in": "r²SCAN", "starting_structure": "a calculated one from the Materials Project"}, "values": {"sites": {"Tm": {"Vzz_1e21_V_per_m2": null}, "Co": {"Vzz_1e21_V_per_m2": -3.46, "asymmetry": 0.0, "Vzz_axis": "along c", "isotope": "59Co", "quadrupole_coupling_size_MHz": 35.2, "highest_NQR_line_MHz": 7.54}, "Si": {"Vzz_1e21_V_per_m2": 1.72, "asymmetry": 0.0}}}, "ground_state": {"method": "r²SCAN", "program": "our DFT code", "energy_above_hull_meV_per_atom": 0, "magnetic_order_without_4f_moments": "none"}, "notes_on_the_results": {"notes": ["In 10²¹ V/m², Vzz comes out as −5.38 (asymmetry 0.00) at Tm. That isn't given as a value, since the 4f electrons are frozen as a round shell, which leaves out their own gradient.", "By Löwdin's projections, Co's d orbitals hold 8.01 electrons, and dxy + dx²−y² − (dxz + dyz)/2 − dz² is −0.14, with z along the axis of Vzz. These counts move charge from anions to cations, so they compare only between sites with like neighbours, and to about 0.03 electron. A positive imbalance makes Vzz more positive, but uneven p orbitals, which aren't counted, often outweigh it.", "At Si, a coarser mesh of k-points may change the gradient by up to a quarter, or by 0.04 × 10²¹ V/m² where it is small."]}, "run_times": {"this_property": ["Our DFT code, r²SCAN single point with electric field gradients, 2 runs (5 atoms): 15 s (3,087 k-points) and 23 s (5,400 k-points) on 4 vCPUs (AMD EPYC).", "Our DFT code, r²SCAN single point (5 atoms, 1,600 k-points): 10 s on 4 vCPUs (AMD EPYC).", "Together these used 3.2 vCPU-minutes."]}}